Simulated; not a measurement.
{"formula": "BaLa2F8", "space_group": "C2/m", "property": "lattice thermal conductivity", "of": {"temperature_K": 600}, "method": {"name": "the phonons' Boltzmann equation with three-phonon, four-phonon and isotope scattering, and wave-like tunnelling between branches, on forces from r²SCAN", "program": "The DFT code, phono3py 4.13 and FourPhonon 1.3, with our own scripts for the force constants", "known_error": "In our tests near 300 K, some in PBEsol, crystals that were too anharmonic for this method or had imaginary modes came out at 0.3 to 4 times the measured value."}, "notes": ["The crystal is taken as perfectly ordered, and any mixing of its elements on one kind of site, as in a solid solution, would usually lower the conductivity, and greatly if their masses differ widely.", "An element's sites are numbered in the order in which the structure lists them.", "Wavevectors q are in the reciprocal axes of the conventional cell.", "The remaining notes are on the crystal's structure and ground state.", "The gap of a halide in r²SCAN is typically 25 to 35% too narrow, by our tests."], "caution": "Some of these results are doubtful; see the notes after them.", "structure": {"cell": {"a": 14.483, "b": 4.06, "c": 6.105, "beta": 113.77}, "sites": [["Ba", "2a", 0, 0, 0], ["La", "4i", 0.327, 0, 0.3266], ["F", "4i", 0.1033, 0, 0.469], ["F", "4i", 0.1795, 0, 0.9505], ["F", "4i", 0.301, 0, 0.6916], ["F", "4i", 0.4722, 0, 0.2429]], "relaxed_in": "r²SCAN", "starting_structure": "a calculated one from the Alexandria database"}, "values": {"conductivity_W_per_m_K": null}, "ground_state": {"method": "r²SCAN", "program": "dft", "energy_above_hull_meV_per_atom": 24, "magnetic_order": "none"}, "notes_on_the_results": {"notes": ["The conductivity isn't settled, since at 600 K the calculated widths of its phonons are on average 32.1% of their frequencies, counting none as over 100%, and we trust this perturbation theory only up to 8%. The fitted force constants give no imaginary phonon.", "The solution itself came to 0.77 W/(m K), as a mean over directions. That and the figures below may be far off, and count as no values. In our tests, crystals that were too anharmonic mostly came out at 0.4 to 0.9 times their measured conductivities, but CuI at 4 times. The force constants were fitted to the forces in 128 randomly displaced supercells, with Born charges found by perturbation theory with r²SCAN.", "By direction, the solution came to 0.73 W/(m K) along a, 0.75 along b and 0.82 along c.", "The heat capacity is 2.70 MJ/(m³ K). In displacements as large as classical thermal motion's, the cubic forces are 25% of the harmonic ones. The strongest bonds set that figure, which says little of a loosely held atom. Over all the modes, most of which carry little heat, the phonons' widths are on average 32.1% of their frequencies. Four-phonon collisions make 30% of the scattering of those that carry the heat.", "Half of the heat is carried by phonons below 55 cm⁻¹, and nine tenths below 283, in a spectrum that reaches 440. Half is carried by free paths of over 0.59 nm, in modes that hold 1.4% of the heat capacity. Half is carried by phonons that are faster than 2.1 km/s, and half by those that live longer than 0.28 ps. These medians follow whichever modes still carry the heat, so more scattering can raise them.", "By frequency, in steps of 50 cm⁻¹ from zero, the shares of the heat are 46, 21, 8, 5, 6, 7 and 5%, with 3% above 350. By branch, counted from the lowest at each wavevector, the first 6 carry 16, 23, 16, 6, 3 and 3%, and the other 27 together 34%.", "These are the 8 modes with the largest shares of the heat on this mesh of 810 wavevectors, each with its number of equivalent wavevectors, its frequency, speed and lifetime, and their joint share: branch 2 at q = (0, 0, 1/9), ×2, 18 cm⁻¹, 2.7 km/s, 11 ps, 4.7%; branch 1 at q = (1/3, 0, −1/9), ×2, 17 cm⁻¹, 2.9 km/s, 6.6 ps, 4.0%; branch 3 at q = (1/3, 0, 0), ×2, 31 cm⁻¹, 4.3 km/s, 2.3 ps, 3.1%; branch 3 at q = (1/3, 0, −1/9), ×2, 40 cm⁻¹, 4.6 km/s, 1.6 ps, 2.4%; branch 3 at q = (0, 1/15, 0), ×2, 29 cm⁻¹, 5.1 km/s, 1.9 ps, 2.3%; branch 2 at q = (1/3, 0, 0), ×2, 21 cm⁻¹, 3.7 km/s, 2.0 ps, 2.0%; branch 2 at q = (1/3, 1/15, −1/9), ×4, 28 cm⁻¹, 2.9 km/s, 1.8 ps, 1.7%; branch 1 at q = (0, 0, 1/9), ×2, 13 cm⁻¹, 2.6 km/s, 3.6 ps, 1.5%. The modes nearest Γ also stand for the longer waves that the mesh misses, so their shares, and those of the lowest frequencies, depend on the mesh. The four-phonon rates are sampled at random, so the lifetime and share of a mode that is scattered mostly that way can be far off.", "It would be 13% higher without four-phonon scattering, the same with one isotope of each element, and the same by relaxation times. Tunnelling between modes gives 76% of it, or 0.58 W/(m K), which is left out of the shares of the heat above. Our own correction for the longest sound waves, which phono3py's mesh samples poorly, gives 3% of the conductivity. In grains of 100 nm, whose walls scatter every phonon, it is 0.76 W/(m K), or 99% as much. That includes 0.58 W/(m K) of tunnelling, which was calculated again with the walls' scattering added to the modes' widths. Of the heat in those grains, tunnelling aside, half is carried below 60 cm⁻¹ and nine tenths below 287, and the lowest three branches carry 52%. With tunnelling, the conductivity within such a grain is 0.72 W/(m K) along a, 0.75 along b and 0.80 along c. Tunnelling isn't calculated again for the mean values without four-phonon scattering and with one isotope of each element, but is held at 0.58 W/(m K).", "By the fitted force constants, the lowest optical mode at Γ is 43 cm⁻¹, with 71% of its kinetic energy on F (39% on F1 and 26% on F3) and 28% on Ba; and the lowest mode of the waves that double the cell, at q = (1/2, 1/2, 1/2), is 32 cm⁻¹, with 58% of its kinetic energy on F (27% on F3 and 25% on F1) and 40% on Ba. Under 40 cm⁻¹ the fit can be off by tens of cm⁻¹, and can hide a weak instability. A mode can be low because its atoms are heavy, so these shares needn't show which atom is held most loosely.", "At 600 K its phonons are strongly damped. Heat then also shifts their frequencies, which is left out, and can change the value by a third or more.", "A separate calculation of its harmonic spectrum, by frozen waves, found no imaginary mode at its own wavevectors."]}, "run_times": {"this_property": ["Drawing of randomly displaced supercells: 2 s on 4 vCPUs (AMD EPYC).", "r²SCAN single point, 104 runs: from 9 s (33 atoms, 4 k-points) to 29 s (44 atoms, 2×2×2 k-mesh) on 4 vCPUs (Intel Xeon), summing to 31 min.", "r²SCAN single point, 28 runs: from 5 s (33 atoms, 18 k-points) to 22 s (55 atoms, 2×2×2 k-mesh) on 16 vCPUs, summing to 4.7 min.", "r²SCAN DFPT permittivity and Born charges with their ground state (11 atoms, 60 k-points, further k-points of its own for the field's response): 7 s on 16 vCPUs (AMD EPYC).", "phono3py and FourPhonon, phonon Boltzmann transport with three-phonon scattering and randomly sampled four-phonon processes, after a fit of force constants to given forces (11 atoms, 810 three-phonon q-points): 6.1 min on 16 vCPUs (AMD EPYC).", "Together these used 5.0 vCPU-hours."]}}